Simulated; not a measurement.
{"step": "Al(C2H5)3* → Al(C2H5)2* + C2H5*", "face": "Al₃Ti(110)", "about": "Part of a network of reactions for the thermal atomic layer deposition of Al3Ti on itself. The slab was cut from the crystal at rev-vdW-DF2's lattice (a = 3.833, c = 8.610 Å), and is 8.1 Å thick, with its lowest 57% of atoms held and Al outermost. In rev-vdW-DF2 it had the lowest surface energy of 23 endings of 9 low-index faces that aren't polar, each in its smallest cell, at chemical potentials midway between those of the film's equilibria with its two neighbouring solids. In rev-vdW-DF2's tests of this slab with Cl, CO and an adatom, a finer k-mesh than the energies' moved an energy of adsorption by up to 0.03 eV (1.9%), a wider cell (where the site was the same) by 0.007 eV (0.5%), and more held layers by 0.07 eV (4.5%), where the percentages are of those energies' mean size.", "method": "Plane-wave PAW DFT in our DFT code. rev-vdW-DF2 made the structures and vibrations, from starts that learned potentials proposed, and r²SCAN+rVV10, optB88-vdW and RPBE are single points on those structures. optB88-vdW is close kin to rev-vdW-DF2, so their agreement shows little, and RPBE has no dispersion, so it binds large fragments too weakly. A star marks what is adsorbed. Each fragment is alone in its cell on a clean face, where a film that grows is crowded and rough. Energies are electronic, with no zero-point energy unless they say so. The slab is Al66Ti18, with its lowest 48 atoms held, in a cell of 1.40 nm² by 27.5 Å, with a dipole correction. Its k-mesh is 2×2 shifted for structures and 3×3 shifted for energies, which are extrapolated from a Gaussian smearing of 0.2 eV. Each energy had a search for lower electronic states. rev-vdW-DF2's also tested for a magnet, and the other methods have spin only where it found one. Wavenumbers are with the slab held still, so by the reduced mass the stretch of a bond to one of its atoms is too low, by up to about half where that atom is much the lighter. Reactants and products are each at their lowest found, and apart, from runs that aren't among those timed here. For a metal complex that any cycle doses, a whole silane, H2, O2, O3 and N2O, that is only among the forms in which it lands from the gas. Free molecules and solids were relaxed in rev-vdW-DF2 too, in cells and meshes of their own, and each method has one cutoff for them and the slab. Atoms count as bonded within 1.22 times the sum of their covalent radii plus 0.1 Å, and hollows of different stacking aren't told apart.", "search": "The learned potential PET-MAD began 18 scans and 40 guesses with the bonds half made, and refined the lowest, which it also tried at 24 other places. Another learned potential climbed from 32 copies of the lowest tops. DFT tried 2 of the lowest paths, and a lower one may exist. Moves between sites and conformers are taken to be faster than the step. One calculator jumped between all these structures, which is the likely cause of any warning on its trajectory's energy.", "known_errors": ["Against 15 barriers of small molecules on Ru, Rh, Ir and NiAl, derived from measurements (three are those of functionals that match molecular beams, one of them RPBE), the mean absolute error was 0.41 eV (46% of the mean size) in rev-vdW-DF2, 0.50 (55%) in r²SCAN+rVV10, 0.35 (39%) in optB88-vdW and 0.16 (18%) in RPBE. On average rev-vdW-DF2 put the 7 from the gas 0.56 eV (77%) too low, the 5 splittings on the surface 0.29 eV (31%) too low and the 3 recombinations 0.28 eV (22%) too high. In rev-vdW-DF2, 29 differences between them of over 0.2 eV (0.87 on average) were 58% off, and 86% had the right sign. So rev-vdW-DF2 missed our pass mark (0.2 eV and 25%, with differences under 50% off and 85% right in sign). RPBE met it. Trends between faces are barely tested. No measured case had a halogen, a precursor or a large ligand, or was on Mo or a silicide.", "In all 26 whole reactions that were checked against tabulated enthalpies (of metal halides, carbonyls and RuO₄), all four methods put the way from the gaseous precursor to the film too far uphill, by a mean 1.6 to 1.9 eV a molecule (47% to 57% of the mean size). Their spread doesn't show this error, and how it's shared among the steps is unknown.", "A random 162 steps were searched again on PET-MAD alone, about three times as hard and from another seed. In rev-vdW-DF2 its top was over 0.1 eV lower (about 14% of a typical barrier) in 24, and that much higher in 11. Only 10 of the lower ones were converged saddles that lead to the products, and those were at most 0.5 eV lower.", "As a test of the program alone, VASP made r²SCAN+rVV10 single points on the same structures for 1099 steps of smaller fragments without spin. Its barriers differed from our DFT code's by a mean 0.004 eV (0.6% of their mean size), and by at most 0.03."], "outcome": "On the lowest proposed path DFT found no saddle, and its start relaxed straight to the products. The top is no stationary point: DFT relaxed it with its reacting coordinates held where PET-MAD's path was highest, and with springs on any other bond within the adsorbate that was about to part.", "top_above_the_free_molecule_eV": {"rev-vdW-DF2": -1.11, "r²SCAN+rVV10": -1.21, "optB88-vdW": -1.09, "RPBE": 0.16, "range": "1.37 eV, 154% of their mean size (0.12 eV without RPBE)", "signs": "differ, but only by RPBE's"}, "rates": {"about": "By transition-state theory, at kT/h over the highest in free energy of the top and the two sides, with no tunnelling, diffusion or count of equivalent paths. Where two fragments meet, a constant is per site, and is to be multiplied by both coverages. The adsorbate's atoms vibrate harmonically on a rigid slab, with imaginary modes and those under 50 cm⁻¹ raised to that, which understates the entropy of what is loosely bound.", "°C": [200, 300, 400], "backward": {"rev-vdW-DF2_zero_point_change_to_the_top_eV": -0.01, "rev-vdW-DF2_prefactor_over_the_top_at_300_°C_per_s": "4.4e+11", "log10_rate_constant_per_s": {"rev-vdW-DF2": [9.5, 9.8, 10.1], "r²SCAN+rVV10": [10.0, 10.3, 10.5], "optB88-vdW": [9.1, 9.6, 9.9], "RPBE": [6.6, 7.5, 8.1], "range": [3.4, 2.8, 2.4], "range_without_RPBE": [0.9, 0.7, 0.6]}}}, "in_rev-vdW-DF2": {"apart": {"Al(C2H5)2*": "Al to 4 Al and 1 Ti", "C2H5*": "C to 1 Al"}, "along_the_path": {"top": {"eV_against_the_top_on_the_structures_mesh": 0.0, "parting_Al1–C2_Å": 2.77, "bonded": "Al to 3 Al and 1 Ti; C to 1 Al (×2)"}, "after": {"eV_against_the_top_on_the_structures_mesh": -0.23, "parting_Al1–C2_Å": 3.17, "bonded": "Al to 4 Al and 1 Ti; C to 1 Al (×2)"}}, "at_the_top": {"bonds_to_the_slab_Å": {"Al1–Al(s)": [2.66, 2.76, 3.15], "Al1–Ti(s)": [2.8], "C2–Al(s)": [2.07], "C16–Al(s)": [2.49]}, "own_bonds_Å": {"C2–C5": 1.53, "Al1–C9": 2.0, "C9–C12": 1.53, "Al1–C16": 2.14, "C16–C19": 1.53}, "bader_charge_e": -1.02, "bader_charges_e": {"Al1": 1.24, "C2": -0.66, "C5": 0.02, "C9": -0.63, "C12": 0.02, "C16": -0.76, "C19": 0.03}, "work_function_eV": {"clean": 4.3, "with_it": 4.08}, "d_band_centre_of_the_bonded_atoms_when_clean_eV": 1.23, "largest_move_of_a_slab_atom_Å": 0.24, "wavenumbers_cm-1": "57i 47 50 65 67 78 91 107 122 142 157 169 188 221 227 233 279 305 401 402 474 553 573 610 867 881 893 927 931 938 974 983 986 1152 1158 1159 1192 1200 1208 1349 1359 1362 1365 1388 1390 1430 1431 1439 1444 1448 1449 2851 2869 2893 2893 2899 2902 2917 2933 2941 2950 2968 2973 2975 2978 2997", "structure_Å": "Al1 0.00 0.00 1.52; C2 1.57 -2.15 2.28; H3 1.36 -3.24 2.33; H4 0.78 -1.71 2.92; C5 2.93 -1.84 2.91; H6 2.94 -2.04 4.00; H7 3.23 -0.79 2.77; H8 3.72 -2.47 2.47; C9 0.80 1.02 3.05; H10 0.88 0.34 3.92; H11 1.84 1.30 2.80; C12 0.01 2.27 3.45; H13 -1.03 2.04 3.73; H14 0.46 2.80 4.31; H15 -0.05 3.01 2.63; C16 -1.72 -0.93 2.38; H17 -1.75 0.01 2.98; H18 -2.69 -0.86 1.86; C19 -1.74 -2.12 3.35; H20 -2.67 -2.13 3.95; H21 -1.68 -3.08 2.82; H22 -0.90 -2.09 4.06; Ti(s) 0.09 0.30 -1.26; Al(s) -1.34 -1.80 0.08; Al(s) -1.27 2.43 -0.02; Al(s) 1.50 -1.92 0.23"}}, "notes": ["Al(C2H5)3* has no energy, as it relaxed to Al(C2H5)* + 2 C2H5*.", "Past the top further bonds part, to give Al(C2H5)* + 2 C2H5*, so the path doesn't end at the equation's products, and any backward rate follows only from detailed balance."], "doubts": ["Some of these results are doubtful; see the notes after them."], "notes_on_the_results": {"doubts": ["On PET-MAD the molecule broke as it landed in 18 of 112 tries, so it probably also has a faster way to split than this one."]}, "run_times": ["a search for a fragment's poses with the learned potential PET-MAD (106 atoms): 2,169 s on 16 vCPUs (AMD EPYC).", "a search for a step's saddles with the learned potential PET-MAD (106 atoms): 1,529 s on 16 vCPUs (AMD EPYC).", "rev-vdW-DF2 search for a saddle and its ends in our DFT code, with the learned potential PET-MAD choosing the steps, 2 runs (106 atoms): 290 to 432 s each on 16 vCPUs (AMD EPYC).", "rev-vdW-DF2 relaxation of a slab in our DFT code (84 atoms): 22 s on 16 vCPUs (AMD EPYC).", "rev-vdW-DF2 single point on a slab in our DFT code, with a search for lower electronic states, 3 runs (84 to 106 atoms): 15 to 823 s each on 16 vCPUs (AMD EPYC, Intel Xeon).", "r²SCAN+rVV10 single point on a slab in our DFT code, with a search for lower electronic states, 2 runs (84 to 106 atoms): 85 to 101 s each on 16 vCPUs (AMD EPYC).", "optB88-vdW single point on a slab in our DFT code, with a search for lower electronic states, 2 runs (84 to 106 atoms): 29 to 45 s each on 16 vCPUs (AMD EPYC).", "RPBE single point on a slab in our DFT code, with a search for lower electronic states, 2 runs (84 to 106 atoms): 21 to 117 s each on 16 vCPUs (AMD EPYC, Intel Xeon).", "searches for saddles and their ends with a learned potential, and not DFT (106 atoms): 32 s on one shared H100.", "rev-vdW-DF2 force constants of an adsorbate by finite differences in our DFT code, 4 runs (106 atoms): 444 to 1,783 s each on 16 vCPUs (AMD EPYC, Intel Xeon)."]}